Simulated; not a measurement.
{"material": "amorphous Ga₉Se₈₁Te₁₀", "family": "selector and phase-change alloys", "design": {"base": "Se", "second": "Ga", "second_percent": 9, "third": "Te", "third_percent": 10, "fourth": null, "fourth_percent": 0}, "nominal_atomic_percent": {"Ga": 9.0, "Se": 81.0, "Te": 10.0}, "method": "One cell of this glass. A learned potential (a NEP) made a melt of about 100 atoms at 1400 K. The DFT code then cooled it on r²SCAN+rVV10's own forces, from 1200 to 300 K at 14 K/ps under 0.3 GPa, at Γ, with large-core PAW datasets, a cutoff of 300 eV, a smearing of 0.15 eV, steps of 10 fs and a loose convergence of the electrons. It then relaxed the atoms and the volume at 0 K, with its usual datasets. One cell's values scatter about the glass's. The load was chosen to bring six trial glasses near their measured densities when a learned potential cooled them. So fast a quench leaves more disorder than a real glass has, and the composition may really crystallise or unmix. The DFT code calculated the cells in r²SCAN+rVV10 at Γ, without spin. A cell counts as relaxed if no force is over 0.15 eV/Å. A learned potential proposes how the ions follow a strain or a field, and directions in which it slides are pinned. That can leave one cell's modulus a fifth too high. The moduli are Voigt's averages, an upper bound. Neighbours are counted within 0.4 Å of the sum of their covalent radii but not across four-membered rings, and their means are over the atoms. The mean bond length averages each kind of bond's median. The formation energy is from the elements' crystals, in the same build and at the same cutoff but on their own k-meshes, with no correction. The electrons' responses are plain r²SCAN's. ε∞ and the Born charges are by perturbation theory, on a shifted 2×2×2 mesh. The spectrum is the DFT code's, of independent electrons on a 2×2×2 mesh, with the empty bands raised by HSE06's shift. Tauc's line is fitted where α is 100,000 to 400,000 per cm. The index is at 1550 nm, from that spectrum alone. The index leaves out the defects' absorption, below the Tauc gap or under 0.25 eV in r²SCAN. From that cut up to the foot of the range of Tauc's fit, or to 0.2 eV above the cut if that is higher, ε₂ is capped by a curve of Tauc's form, (1 − cut/E)², which is scaled to meet the spectrum there, so that ε₂ falls to zero with no step. That shape is a choice. The cut, and the share of ε₂ that the cap keeps, are the whole glass's. A nearly gapless cell's index can be a fifth from the others'. The gap between a cell's HSE06 levels is left out where its gap at Γ in r²SCAN+rVV10 is under 0.25 eV, as such a cell may have a lower state with spin.", "check_against_measurements": "None of these values has been checked against measurements.", "atoms_in_the_cell": {"Ga": 10, "Se": 83, "Te": 10}, "density_g_per_cm3": 4.526, "youngs_modulus_gpa": null, "mean_coordination": 2.272, "mean_bond_length_angstrom": 2.421, "formation_energy_ev_per_atom": -0.071, "refractive_index": 2.834, "tauc_gap_ev": 1.236, "bulk_modulus_gpa": null, "shear_modulus_gpa": null, "hse06_gap_between_levels_at_gamma_ev": null, "failures": ["It gave no response to a field. Its gap in r²SCAN is under 0.25 eV, at Γ or on a 2×2×2 mesh, which is too narrow for a response to a field."], "structure_relaxed_by_dft": {"cubic_cell_side_angstrom": 14.626, "positions_angstrom": {"Ga": [[1.712, 6.05, 1.639], [5.241, 12.348, 6.224], [0.261, 13.858, 13.714], [1.067, 2.699, 0.466], [11.824, 13.449, 8.548], [5.557, 14.123, 9.084], [8.237, 4.413, 7.136], [5.91, 10.529, 3.302], [8.357, 0.574, 6.76], [13.141, 12.073, 11.814]], "Se": [[3.242, 7.933, 1.799], [11.498, 1.062, 9.379], [1.199, 1.356, 13.092], [12.103, 11.474, 9.828], [6.485, 8.751, 8.17], [6.755, 12.376, 1.935], [10.382, 8.337, 3.946], [11.238, 5.24, 5.055], [13.13, 3.021, 12.539], [7.002, 0.675, 3.482], [3.261, 7.501, 6.055], [4.615, 9.032, 11.076], [12.508, 13.871, 13.27], [8.223, 12.008, 9.041], [9.543, 11.928, 12.89], [10.136, 9.547, 7.457], [12.447, 5.085, 8.602], [2.686, 4.415, 0.201], [9.759, 1.771, 12.872], [3.146, 5.348, 4.848], [8.911, 4.799, 4.852], [3.492, 10.603, 3.415], [2.137, 12.567, 8.375], [13.787, 8.981, 7.949], [3.938, 1.049, 9.97], [12.802, 5.413, 1.318], [1.741, 13.709, 10.337], [2.755, 4.798, 11.202], [14.5, 7.301, 10.902], [9.431, 7.738, 6.008], [9.102, 0.837, 4.504], [6.102, 2.746, 4.342], [6.591, 3.55, 11.366], [4.453, 2.933, 8.638], [13.043, 11.66, 3.105], [5.866, 5.083, 6.728], [2.446, 2.875, 7.401], [7.793, 3.235, 1.134], [1.074, 5.178, 3.81], [12.209, 10.109, 6.597], [10.317, 8.776, 0.473], [5.317, 10.271, 14.238], [14.207, 14.612, 2.241], [9.54, 10.395, 3.144], [0.879, 1.873, 2.703], [1.151, 6.049, 12.46], [12.241, 3.301, 4.241], [4.442, 11.888, 8.613], [5.212, 6.922, 2.65], [13.647, 1.714, 10.019], [3.936, 8.586, 13.394], [13.207, 10.126, 13.31], [13.804, 0.929, 6.343], [11.044, 7.454, 13.349], [9.577, 13.118, 7.42], [3.4, 12.623, 4.699], [9.088, 5.957, 8.802], [13.247, 13.299, 6.581], [6.794, 8.575, 2.135], [6.789, 10.721, 5.536], [14.34, 6.985, 0.573], [13.677, 9.409, 2.863], [2.684, 8.543, 9.874], [14.232, 3.636, 8.674], [10.069, 8.46, 11.357], [9.668, 1.942, 0.589], [10.893, 3.692, 12.174], [8.418, 2.356, 8.314], [12.427, 6.223, 10.698], [7.466, 13.723, 10.462], [8.43, 5.461, 1.056], [6.665, 1.558, 12.562], [13.201, 3.262, 0.372], [4.292, 1.24, 12.972], [8.054, 6.07, 13.403], [11.73, 2.026, 6.215], [0.977, 12.097, 11.969], [3.861, 2.317, 3.87], [0.963, 12.987, 1.196], [5.996, 14.613, 6.76], [10.972, 11.913, 4.255], [5.925, 5.219, 12.903], [0.72, 8.885, 4.437]], "Te": [[14.398, 7.248, 6.171], [11.388, 11.201, 0.011], [5.918, 7.496, 5.888], [4.36, 13.2, 1.431], [4.44, 1.356, 0.898], [6.904, 6.867, 9.77], [4.555, 12.606, 13.329], [3.049, 6.147, 9.044], [8.235, 9.804, 12.427], [2.675, 0.99, 5.771]]}}, "notes_on_the_results": {"why_null": "Values of hse06_gap_between_levels_at_gamma_ev that aren't known to be sound are left out. Values of youngs_modulus_gpa, bulk_modulus_gpa and shear_modulus_gpa that aren't known to be sound are left out."}, "run_times": ["melt and quench on a learned NEP in LAMMPS, and an anneal on PET-MAD-S 1.6, of which only 4 hot melts are used here, 6 runs (97 to 103 atoms): 671 to 1,353 s each on 4 vCPUs (AMD EPYC, Intel Xeon).", "r²SCAN+rVV10 dynamics in the DFT code, for one of a quench's four stages, 16 runs (97 to 103 atoms): 189 to 286 s each on one H100.", "r²SCAN+rVV10 relaxation, 4 runs (97 to 103 atoms): 140 to 218 s each on 8 vCPUs (AMD EPYC).", "r²SCAN optical spectrum and HSE06 levels in the DFT code, 4 runs (97 to 103 atoms): 176 to 478 s each on 16 vCPUs (AMD EPYC).", "r²SCAN+rVV10 elastic constants in the DFT code, with the ions' moves proposed by the learned potential PET-MAD-S 1.6, 4 runs (97 to 103 atoms): 183 to 372 s each on 16 vCPUs (AMD EPYC, Intel Xeon).", "r²SCAN response to a field in the DFT code (97 atoms): 37 s on one H100.", "r²SCAN+rVV10 force constants in the DFT code, along moves proposed by the learned potential PET-MAD-S 1.6 (97 atoms): 386 s on 16 vCPUs (Intel Xeon)."]}